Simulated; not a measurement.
{"formula": "MnV2O4", "space_group": "Fd-3m", "property": "the elastic constants, and the bulk, shear and Young's moduli", "method": {"name": "small strains, starting from the crystal as relaxed in r²SCAN+D4", "program": "our DFT code", "run_in": "r²SCAN+D4", "as_run": ["Our DFT code strained the relaxed crystal, in r²SCAN+D4."], "in_general": "The cell is strained slightly along each independent direction, its atoms are relaxed, and the elastic constants are read from the stresses, in the ground state's own method and magnetic order. The moduli are Hill's means for a dense polycrystal at 0 K. They say how a perfect crystal gives at first, and nothing of when it yields or breaks. Our DFT code, VASP or ABINIT gives the forces and stresses, and our own scripts fit the constants to them. Outside our DFT code they also relax the atoms, and they correct VASP's stress for its cutoff."}, "notes": ["Our DFT code strained the relaxed crystal, in r²SCAN+D4."], "values": {"bulk_modulus_in_GPa": 180, "shear_modulus_in_GPa": 47, "Young's_modulus_in_GPa": 130}, "structure": {"origin_choice": 2, "cell": {"a": 8.446}, "sites": [["Mn", "8a", 0.125, 0.125, 0.125], ["V", "16d", 0.5, 0.5, 0.5], ["O", "32e", 0.2618, 0.2618, 0.2618]], "relaxed_in": "r²SCAN+D4", "starting_structure": "a measured one from the Crystallography Open Database"}, "notes_on_the_results": {"notes": ["Elastic constants in GPa (atoms relaxed under strains of about 1%, averaged over magnetic domains): C₁₁ = 218, C₁₂ = 161, C₄₄ = 65.7.", "A polycrystal, by Hill's mean: bulk modulus 180 GPa, shear modulus 47.2 GPa, Young's modulus 130 GPa, Poisson's ratio 0.38.", "A scan of these strained cells with the program dftd4 found no sharp step in D4."]}, "run_times": {"this_calculation": ["Our DFT code, r²SCAN+D4 relaxation in a fixed cell for the elastic constants, 5 runs (14 atoms, 12×12×12 k-mesh, spin-polarised): from 57 s (2 steps) to 7.2 min (6 steps) on 16 vCPUs (AMD EPYC), summing to 27 min.", "dftd4, D4 dispersion coefficients under strain (14 atoms): 1 s on 4 vCPUs (Intel Xeon).", "Together these used 7.2 vCPU-hours."]}}